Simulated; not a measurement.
{"formula": "Nb0.25Mn0.75Rh", "space_group": "Pm-3m", "property": "random alloy", "of": {"alloy": "Nb1-xMnxRh", "x": 0.75}, "method": {"name": "r²SCAN on a special quasirandom cell of 64 atoms, at 0 K and without the entropy of mixing", "program": "The DFT code, and icet 4.0 for the arrangement", "known_error": "We have no test on such alloys, and in our tests on eight alloys of two metals, the mixing energy missed the measured or fitted one by 17 meV per atom on average, and by 48 in Cu–Au."}, "notes": ["Those differ slightly, which adds to the error of any difference between the runs, and can by itself fail a check.", "The cell's spins were started in the antiferromagnetic order that was found for MnRh. No other start was tried, so a lower state may exist, and a real alloy's spins may be disordered. The mixing energy is taken from each end member's own lowest state, which for NbRh has no moments.", "In our tests on metals, r²SCAN made strong magnets' moments 14% too large on average, and gave moments to many that have no magnetic order, which can also shift a mixing energy.", "Spin–orbit coupling is left out, though it is strong on Rh, and can change or remove the moments, and with them the order and any gap.", "The distances are means over each shared site's 8 nearest atoms.", "The formation energy is relative to bcc Nb, antiferromagnetic δ-Mn (lower in r²SCAN than its usual form) and fcc Rh.", "Our list of phases has no other structure of this formula, so none was compared."], "values": {"mixing_energy_meV_per_atom": -53.1, "interaction_parameter_eV_per_shared_site": -0.567, "formation_energy_eV_per_atom": -0.481, "net_spin_moment_μB_per_atom": 0.0, "mean_sizes_of_spin_moments_in_atomic_spheres_μB": {"Mn": 4.02, "Rh": 0.13}, "density_g_per_cm3": 9.49, "volume_Å3_per_atom": 14.64, "volume_above_vegards_law_percent": 1.3, "mean_nearest_neighbour_distances_Å": {"Nb–Rh": 2.65, "Mn–Rh": 2.68}}, "structure": {"cell": {"a": 3.082}, "sites": [[{"Nb": 0.25, "Mn": 0.75}, "1a", 0, 0, 0], ["Rh", "1b", 0.5, 0.5, 0.5]], "relaxed_in": "r²SCAN", "starting_structure": "one between the relaxed NbRh and MnRh, both begun in the structure of NbRh, which is a measured one from the Crystallography Open Database"}, "ground_state": {"method": "r²SCAN", "program": "dft", "energy_above_hull_meV_per_atom": 0}, "notes_on_the_results": {"notes": ["MnRh relaxes far from this structure, into space group Pm-3m, and the mixing energy and Vegard's law are taken from that form.", "Among measured and predicted phases the hull is of Mn2Rh (Cmcm), NbRh3 (P6_3/mmc) and Nb2Rh (P4_2/mnm), and lies 38 meV per atom below those end members. The alloy lies below that hull.", "The mixing energy takes the end members on the cell's own k-points, and would be −53.0 meV per atom with them on their usual meshes. In our tests on small cells of metals, the k-points left errors of up to 4 meV per atom in the mixing energy.", "The structure is the supercell's average, in NbRh's symmetry, and the atoms lie up to 0.14 Å from its sites. A learned potential took the relaxation's first steps, and DFT finished it."]}, "run_times": {"this_property": ["r²SCAN single point, 22 runs: from 4 s (2 atoms, 256 k-points, spin-polarised) to 35 s (2 atoms, 3,840 k-points) on 4 vCPUs (AMD EPYC), summing to 3.0 min.", "r²SCAN single point, 2 runs (8 atoms, spin-polarised): 9 s (500 k-points, light settings) and 29 s (960 k-points) on 16 vCPUs (AMD EPYC).", "r²SCAN single point (64 atoms, 120 k-points, spin-polarised): 5.5 min on 32 vCPUs (AMD EPYC).", "r²SCAN relaxation, 5 runs (2 atoms): from 7 s (1,152 k-points, spin-polarised, 3 steps) to 18 s (3,168 k-points, spin-polarised, 7 steps) on 4 vCPUs (AMD EPYC), summing to 63 s.", "r²SCAN relaxation, 9 runs (spin-polarised): from 8 s (4 atoms, 700 k-points, 8 steps) to 9.1 min (64 atoms, 48 k-points, 6 steps) on 16 vCPUs (AMD EPYC), summing to 12 min.", "r²SCAN single point with band energies (2 atoms, 1,372 k-points, bands at 531 k-points): 7 s on 4 vCPUs (AMD EPYC).", "r²SCAN single point with band energies (8 atoms, 2,048 k-points, bands at 213 k-points, spin-polarised): 22 s on 16 vCPUs (AMD EPYC).", "The learned potential PET-OMat, first guess at the structure, which DFT may not use (2 atoms): 13 s on 4 vCPUs (AMD EPYC).", "r²SCAN single point (2 atoms, 1,936 k-points, spin-polarised, light settings): 11 s on 4 vCPUs (AMD EPYC).", "The learned potential PET-OMat, relaxations of the shaken end members, with the choice of their supercell (64 atoms): 22 s on 4 vCPUs (AMD EPYC).", "icet and the learned potential PET-OMat, search for a special quasirandom structure, and its relaxation to start DFT from (64 atoms): 44 s on 4 vCPUs (AMD EPYC).", "Together these used 6.8 vCPU-hours.", "Its runs, timed or not, include those on its pure end members."]}}